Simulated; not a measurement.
{"formula": "TiNb2Al2", "space_group": "P4/mbm", "property": "Bader charges", "method": {"name": "r²SCAN, with Bader's analysis of the density", "program": "our DFT code", "known_error": "In our tests on over 100 crystals, our DFT code's and VASP's mean charges of an element differed by 0.01 e in the median, and by about 0.3 e at most, in perchlorates, where our DFT code's match a calculation with all the electrons."}, "notes": ["A Bader charge is not an oxidation state: in a salt it's usually smaller, and in an alloy it also counts how the atoms share the space.", "Our own script averages the atoms' charges, and gives any maximum of the density on a bond between two like atoms of a non-metal or metalloid to those atoms.", "Electrons between the atoms, as in an electride, count as an atom's unless the density has a maximum there."], "caution": "Some of these results are doubtful; see the notes after them.", "structure": {"cell": {"a": 7.009, "c": 3.461}, "sites": [["Ti", "2a", 0, 0, 0], ["Nb", "4h", 0.1733, 0.6733, 0.5], ["Al", "4g", 0.3737, 0.8737, 0]], "relaxed_in": "r²SCAN", "starting_structure": "a calculated one from the Alexandria database"}, "values": {"mean_charges_e": {"Ti": 1.09, "Nb": -0.04, "Al": null}, "mean_basin_volumes_Å3": {"Ti": 12.8, "Nb": 20.1, "Al": 15.3}, "electrons_outside_the_atoms_per_formula_unit": null}, "ground_state": {"method": "r²SCAN", "program": "our DFT code", "energy_above_hull_meV_per_atom": 65, "magnetic_order": "none"}, "notes_on_the_results": {"notes": ["The density has maxima away from the nuclei, whose 0.38 electrons per formula unit belong to no atom.", "Some are so faint that a small change of the density could remove them. Al has −0.32 e with them and about −0.51 without, so its charge is not settled."]}, "run_times": {"this_property": ["Our DFT code, r²SCAN single point with Bader charges (10 atoms, 504 k-points): 29 s on 4 vCPUs (AMD EPYC)."]}}